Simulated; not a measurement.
{"fragment": "Sc(cyclo[CCHCHCHCH])Cp", "formula": "ScC10H9", "abbreviations": {"Cp": "cyclopentadienyl, C5H5"}, "face": "Al₃Sc(111)", "about": "Part of a network of reactions for the thermal atomic layer deposition of Al3Sc on itself. The slab was cut from the crystal at rev-vdW-DF2's lattice (a = 4.094 Å), and is 7.3 Å thick, with its lowest 50% of atoms held and Al and Sc outermost. In rev-vdW-DF2 it had the lowest surface energy of 9 endings of 5 low-index faces that aren't polar, each in its smallest cell, at chemical potentials midway between those of the film's equilibria with its two neighbouring solids. In rev-vdW-DF2's tests of this slab with Cl, CO and an adatom, a finer k-mesh than the energies' moved an energy of adsorption by up to 0.03 eV (2.3%), a wider cell (where the site was the same) by 0.04 eV (2.8%), and more held layers by 0.11 eV (7.6%), where the percentages are of those energies' mean size.", "method": "Plane-wave PAW DFT. rev-vdW-DF2 made the structures and vibrations, from starts that learned potentials proposed, and r²SCAN+rVV10, optB88-vdW and RPBE are single points on those structures. optB88-vdW is close kin to rev-vdW-DF2, so their agreement shows little, and RPBE has no dispersion, so it binds large fragments too weakly. A star marks what is adsorbed. Each fragment is alone in its cell on a clean face, where a film that grows is crowded and rough. Energies are electronic, with no zero-point energy unless they say so. The slab is Al84Sc28, with its lowest 56 atoms held, in a cell of 2.03 nm² by 25 Å, with a dipole correction. Its k-mesh is 2×2 shifted for structures and 2×2 shifted for energies, which are extrapolated from a Gaussian smearing of 0.2 eV. Each energy had a search for lower electronic states. rev-vdW-DF2's also tested for a magnet, and the other methods have spin only where it found one. Free molecules and solids were relaxed in rev-vdW-DF2 too, in cells and meshes of their own, and each method has one cutoff for them and the slab. Atoms count as bonded within 1.22 times the sum of their covalent radii plus 0.1 Å, and hollows of different stacking aren't told apart. Wavenumbers are with the slab held still, so by the reduced mass the stretch of a bond to one of its atoms is too low, by up to about half where that atom is much the lighter.", "search": "The learned potential PET-MAD relaxed 112 starts, which were made by docking it at random sites. It then tried 96 changes to the lowest. Another learned potential relaxed 144 more starts. DFT relaxed 4 of the proposed structures.", "known_errors": ["Against 9 binding energies of H, O and small molecules on Ru, Rh and Ir, derived from measurements, the mean absolute error was 0.33 eV (29% of the mean size) in rev-vdW-DF2, 0.49 (43%) in r²SCAN+rVV10, 0.33 (29%) in optB88-vdW and 0.29 (25%) in RPBE. In rev-vdW-DF2, all of them were too strong. RPBE's error is mostly that of NH₃ and two alkanes, which it binds too weakly or not at all. In rev-vdW-DF2, 7 differences between them of over 0.2 eV (0.61 on average) were 25% off, and 100% had the right sign. So rev-vdW-DF2 missed our pass mark (0.2 eV and 25%, with differences under 50% off and 85% right in sign). Trends between faces are barely tested. No measured case had a halogen, a precursor or a large ligand, or was on Mo or a compound.", "In all 26 whole reactions that were checked against tabulated enthalpies (of metal halides, carbonyls and RuO₄), all four methods put the way from the gaseous precursor to the film too far uphill, by a mean 1.6 to 1.9 eV a molecule (47% to 57% of the mean size). Their spread doesn't show this error, and how it's shared among the steps is unknown.", "A random 75 early fragments were searched again, about three times as hard and from another seed. In rev-vdW-DF2 that found a state over 0.1 eV lower (3% of a mean formation energy) in 6 of them, by at most 0.8 eV. The larger ones among them had had about 50 to 65 starts on PET-MAD, where later ones have 112."], "first_starts_that_became_something_else_on_PET-MAD": {"Sc([CH]1[CH][CH][C]([CH]2[CH][CH][CH][CH]2)[CH]1)*": 2}, "formation_energy_eV": {"reaction": "Sc(solid) + 10 CH4(g) → Sc(cyclo[CCHCHCHCH])(Cp)* + 15.5 H2(g)", "rev-vdW-DF2": 8.0, "r²SCAN+rVV10": 9.22, "optB88-vdW": 7.89, "RPBE": 10.77, "range": "2.88 eV, 32% of their mean size (1.33 eV without RPBE)", "signs": "agree"}, "in_rev-vdW-DF2": {"bonded": "Sc to 3 Al; C to 1 Al and 1 Sc; C to 1 Sc; H to 1 Sc", "bonds_to_the_slab_Å": {"Sc1–Al(s)": [2.91, 3.12, 3.22], "C12–Al(s)": [2.14], "C12–Sc(s)": [2.36], "C19–Sc(s)": [2.46], "H20–Sc(s)": [2.15]}, "own_bonds_Å": {"Sc1–C2": 2.46, "Sc1–C4": 2.45, "C2–C4": 1.43, "Sc1–C6": 2.52, "C4–C6": 1.42, "Sc1–C8": 2.54, "C6–C8": 1.42, "Sc1–C10": 2.51, "C2–C10": 1.41, "C8–C10": 1.42, "Sc1–C12": 2.48, "Sc1–C13": 2.49, "C12–C13": 1.44, "Sc1–C15": 2.53, "C13–C15": 1.41, "Sc1–C17": 2.54, "C15–C17": 1.42, "Sc1–C19": 2.48, "C12–C19": 1.45, "C17–C19": 1.41}, "bader_charge_e": -0.51, "bader_charges_e": {"Sc1": 1.53, "C2": -0.14, "C4": -0.16, "C6": -0.15, "C8": -0.19, "C10": -0.14, "C12": -0.87, "C13": -0.16, "C15": -0.12, "C17": -0.11, "C19": -0.28}, "work_function_eV": {"clean": 4.43, "with_it": 3.86}, "d_band_centre_of_the_bonded_atoms_when_clean_eV": 1.96, "largest_move_of_a_slab_atom_Å": 0.25, "wavenumbers_cm-1": "34 43 69 85 91 112 162 199 210 235 243 257 297 309 360 568 596 598 602 640 761 771 782 809 814 818 824 826 844 864 874 924 959 1004 1006 1033 1041 1051 1080 1114 1119 1176 1226 1304 1343 1356 1358 1401 1415 1418 1467 2846 2951 3084 3119 3125 3126 3136 3139 3151", "poses_and_their_eV_above_it_on_the_structures_mesh": [["Sc to 3 Al; C to 1 Al and 1 Sc; C to 1 Sc; H to 1 Sc", 0.0], ["Sc to 3 Al; H to 1 Sc (×2); C to 1 Al and 1 Sc; C to 1 Sc", 0.0]], "structure_Å": "Sc1 0.00 0.00 2.41; C2 0.66 0.99 4.56; H3 -0.09 1.07 5.34; C4 1.51 -0.13 4.33; H5 1.52 -1.05 4.91; C6 2.36 0.18 3.25; H7 3.16 -0.45 2.85; C8 2.03 1.49 2.79; H9 2.66 2.11 2.14; C10 0.98 1.98 3.61; H11 0.51 2.96 3.51; C12 -2.02 -1.20 1.64; C13 -1.43 -2.03 2.66; H14 -0.98 -3.00 2.48; C15 -1.50 -1.38 3.91; H16 -1.14 -1.78 4.86; C17 -2.16 -0.14 3.72; H18 -2.42 0.58 4.49; C19 -2.48 -0.03 2.36; H20 -3.03 0.86 1.99; Al(s) 1.73 -0.84 -0.06; Al(s) -0.95 -1.75 -0.13; Al(s) -0.41 1.23 -0.20; Sc(s) -3.09 0.09 -0.02"}, "run_times": ["a search for a fragment's poses with the learned potential PET-MAD (132 atoms): 1,389 s on 16 vCPUs (AMD EPYC).", "relaxations with a learned potential, and not DFT (132 atoms): 39 s on one shared H100.", "rev-vdW-DF2 relaxation of a slab, 5 runs (112 to 132 atoms): 53 to 562 s each on 16 vCPUs (AMD EPYC).", "rev-vdW-DF2 single point on a slab, with a search for lower electronic states, 3 runs (112 to 132 atoms): 30 to 324 s each on 16 vCPUs (AMD EPYC).", "r²SCAN+rVV10 single point on a slab, with a search for lower electronic states, 2 runs (112 to 132 atoms): 126 to 203 s each on 16 vCPUs (AMD EPYC).", "optB88-vdW single point on a slab, with a search for lower electronic states, 2 runs (112 to 132 atoms): 43 to 68 s each on 16 vCPUs (AMD EPYC).", "RPBE single point on a slab, with a search for lower electronic states, 2 runs (112 to 132 atoms): 31 to 40 s each on 16 vCPUs (AMD EPYC, Intel Xeon).", "rev-vdW-DF2 force constants of an adsorbate by finite differences in the DFT code, 4 runs (132 atoms): 947 to 1,077 s each on 16 vCPUs (AMD EPYC, Intel Xeon)."]}